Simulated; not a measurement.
{"formula": "Ti2Nb8Mo", "space_group": "C2/m", "property": "optical response and colour of a metal", "method": {"name": "r²SCAN", "program": "dft", "known_error": "In our tests on 21 metals, its reflectance near 633 nm missed the measured one by 4 percentage points in the median, but by 19 to 28 in copper, TiN and AuAl₂, and in an earlier test by 38 in VN."}, "notes": ["The spectrum is that of independent particles, without local fields or spin–orbit coupling. The free electrons' damping isn't calculated, but taken as 0.1 eV. The transitions between bands are smeared by 0.1 eV, and their lifetimes, which would smooth peaks and dips, are left out.", "A reflectance is a flat surface's at normal incidence, and the colour is that of its mirror reflection in daylight. They and ε are means over polarisations. The film is free-standing and has that mean ε, and the sunlight is AM1.5G. The sphere is far smaller than the wavelength, and a value for a range is a mean over photon energy.", "The lowest plasmon is taken as the first energy at which ε₁ rises through zero with an ε₂ under 2, or under 5 if that zero is sharp. The strongest peak of energy loss can lie far higher. Over 8 eV ε₁ often grazes zero, so the plasmon can be many eV wide, and another zero could have counted. Its energy hasn't been tested against measurement."], "structure": {"cell": {"a": 15.482, "b": 4.617, "c": 5.41, "beta": 90.3}, "sites": [["Ti", "4i", 0.2739, 0, 0.3636], ["Nb", "4i", 0.0906, 0, 0.4414], ["Nb", "4i", 0.1792, 0, 0.8998], ["Nb", "4i", 0.3588, 0, 0.8278], ["Nb", "4i", 0.4572, 0, 0.2687], ["Mo", "2a", 0, 0, 0]], "relaxed_in": "r²SCAN", "starting_structure": "a calculated one from the Alexandria database"}, "values": {"unscreened_plasma_energy_of_free_electrons_eV": 4.62, "least_unscreened_plasma_energy_over_polarisations_eV": 4.45, "polarisation_of_plasmon_and_onset": "none, as they are those of the mean ε", "lowest_plasmon_eV": 10.55, "interband_onset_eV": null, "reflectance_percent": {"450 nm": 55, "550 nm": 54, "633 nm": 57, "650 nm": 58}, "permittivity_at_633_nm": {"ε1": -4.2, "ε2": 19}, "interband_ε2": {"0.5 eV": 195, "0.75 eV": 76, "1 eV": 36, "1.25 eV": 24, "1.5 eV": 19, "2 eV": 19, "3 eV": 18, "5 eV": 16}, "plasmonic_quality_−ε1/ε2_at_633_nm": 0.22, "colour_CIELAB": {"L*": 79, "a*": 2, "b*": 0, "C*": 2}, "sunlight_absorbed_by_an_opaque_piece_percent": 31, "daylight_through_a_10_nm_film_percent": 22, "width_of_hyperbolic_range_eV": 0.0, "absorption_of_a_small_sphere_in_water_um2_per_um3": {"400 to 700 nm": 13, "700 to 1350 nm": 3.9}, "mean_interband_ε2_from_800_to_2500_nm": 56}, "ground_state": {"method": "r²SCAN", "program": "dft", "energy_above_hull_meV_per_atom": 21, "magnetic_order": "none"}, "notes_on_the_results": {"notes": ["The free electrons' plasma energy is 4.62 eV (4.8 at 18° from c, 4.6 along b and 4.5 at 18° from a). The mean ε₁ first rises through zero at 3.59 eV, but with an ε₂ of 16 that is too damped to count as a plasmon. The lowest zero that is sharp, or has little loss, is the plasmon at 10.55 eV.", "Up to 8 eV, the mean ε₂ of the transitions between bands has a local peak of 22 at 4.5 eV. It is already over 1 at 0.3 eV, the lowest energy that is looked at, so no onset is given. A clear window, in which it stays under 1 just above the plasmon, is looked for only where the plasmon lies under 5 eV.", "At 633 nm, depending on the polarisation, the reflectance runs from 56 to 58%, a contrast of 2 points.", "The absorption of a small sphere of it in water has no strong, clear peak between 0.5 and 5 eV, but rises to 27 μm² per μm³ by 5 eV. The sphere's plasmon needs ε₁ near −3.5 and a small ε₂.", "From 2.20 eV to 2.48 eV, ε₁ is negative for one polarisation and positive for another, and that is the widest of several such stretches. But to count as hyperbolic it has to be larger in size than ε₂ in both, and no such range is 0.05 eV wide. Within that stretch it comes nearest at 2.32 eV, where ε is −1.5 + 19i at 28° from a and 0.40 + 21i at 28° from c."]}, "run_times": {"this_property": ["r²SCAN single point with independent-particle optics (11 atoms, 320 k-points, 113 empty bands, k·p interpolation between the k-points): 29 min on 16 vCPUs (AMD EPYC)."]}}